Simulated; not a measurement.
{"formula": "KGdMo2O8", "space_group": "P-1", "property": "surface energy and band edges", "of": {"face": "(0 1 0)", "termination": "O, with O at 1.00 Å, Mo at 1.35 Å, O at 1.46 Å and KO at 2.12 Å beneath it as cut"}, "method": {"name": "r²SCAN on a slab", "program": "dft"}, "notes": ["The cut isn't flat, but goes round some atoms.", "The cut breaks 10.9 K–O (2.64 to 2.94 Å) and 7.3 Gd–O (2.40 to 2.49 Å) bonds per nm², for the two new faces together.", "The slab is bare and stoichiometric. A learned potential (PET-OMat, with Tb for Gd) chose its cut and starting positions, from which r²SCAN relaxed it, with its middle held.", "The remaining notes are on the crystal's structure and ground state.", "In a wide-gap oxide of Ti, V, Nb, Ta, Mo or W, the gap in r²SCAN is typically 0 to 15% below the measured edge of absorption, by our tests.", "r²SCAN can choose the wrong magnetic order, or give one to a crystal that really has none."], "caution": "Some of these results are doubtful; see the notes after them.", "structure": {"cell": {"a": 5.286, "b": 6.914, "c": 10.677, "alpha": 93.98, "beta": 103, "gamma": 112.46}, "sites": [["K", "2i", 0.19, 0.3055, 0.0567], ["Gd", "2i", 0.3075, 0.1866, 0.4382], ["Mo", "2i", 0.0424, 0.4279, 0.6714], ["Mo", "2i", 0.4249, 0.0618, 0.7832], ["O", "2i", 0.0544, 0.3573, 0.306], ["O", "2i", 0.175, 0.0595, 0.6295], ["O", "2i", 0.2387, 0.4102, 0.8185], ["O", "2i", 0.2544, 1.0018, 0.9042], ["O", "2i", 0.2727, 0.8124, 0.4147], ["O", "2i", 0.2827, 0.4831, 0.5679], ["O", "2i", 0.2882, 0.6945, 0.1579], ["O", "2i", 0.4301, 0.1267, 0.2493]], "relaxed_in": "r²SCAN", "starting_structure": "a calculated one from the Materials Project", "slab": {"atoms": 72, "thickness_A": 18.9, "surface_cell": {"a": 5.29, "b": 10.68, "gamma": 77.0}}}, "values": {"surface_energy_J_per_m2": null, "ionisation_energy_eV": null, "electron_affinity_eV": null}, "ground_state": {"method": "r²SCAN", "program": "dft", "energy_above_hull_meV_per_atom": 0, "magnetic_order": "antiferromagnetic", "kind_of_order_is_decided_in_this_method": false}, "notes_on_the_results": {"notes": ["More than 3.5 Å below the face, neighbouring atoms move 0.5 Å against each other as the slab relaxes, so it may no longer be a piece of this crystal. So its figures are unreliable, and none is given as a value.", "The remaining notes are on the crystal's structure and ground state.", "The magnetic order is undecided, since the lowest states are too close to rank with confidence."], "on_the_method": {"known_error": "None applies, since it gives no value."}}, "run_times": {"this_property": ["The learned potential PET-OMat, first guess at the structure, which DFT may not use (24 atoms): 13 s on 4 vCPUs (AMD EPYC).", "The learned potential PET-OMat, screening and relaxations of candidate slabs, 4 runs: from 2.7 min (at most 96 atoms, 1 face) to 21 min (at most 96 atoms, 15 faces) on 16 vCPUs, summing to 31 min.", "r²SCAN relaxation in a fixed cell (24 atoms, 12 k-points, spin-polarised, cell with vacuum, 6 steps): 1.9 min on 4 vCPUs (Intel Xeon Platinum 8488C).", "r²SCAN relaxation in a fixed cell, 9 runs (spin-polarised, cell with vacuum): from 58 s (48 atoms, 8 k-points, 7 steps) to 3.1 min (72 atoms, 8 k-points, 8 steps) on 16 vCPUs, summing to 16 min.", "r²SCAN single point, 4 runs (24 atoms, spin-polarised): from 37 s (6 k-points, cell with vacuum) to 4.3 min (12 k-points, cell with vacuum) on 4 vCPUs, summing to 6.5 min.", "r²SCAN single point, 12 runs (spin-polarised): from 22 s (48 atoms, 6 k-points, cell with vacuum) to 2.6 min (72 atoms, 8 k-points, cell with vacuum) on 16 vCPUs, summing to 9.3 min.", "r²SCAN single point with band energies, 7 runs (spin-polarised): from 11 s (24 atoms, 18 k-points, bands at 1 k-point) to 2.7 min (72 atoms, 8 k-points, bands at 22 k-points, cell with vacuum) on 16 vCPUs, summing to 12 min.", "HSE06 single point with band energies (24 atoms, 18 k-points, bands at 1 k-point, spin-polarised): 30 s on 16 vCPUs (AMD EPYC).", "HSE06 single point, 3 runs (6 k-points, spin-polarised, cell with vacuum): from 37 s (24 atoms) to 5.9 min (48 atoms) on 16 vCPUs, summing to 9.4 min.", "Together these used 21 vCPU-hours.", "These runs were for 5 cuts of its faces together."]}}